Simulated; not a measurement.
{"formula": "InNbO4", "space_group": "Pnc2", "property": "refractive index and optical absorption", "method": {"name": "r²SCAN by independent particles, moved to HSE06's gap, without excitons, local fields, phonons or spin–orbit coupling", "program": "dft", "known_error": "In our tests on 54 crystals with direct gaps over 1.2 eV, it missed the refractive index measured below the gap by 3% on average, while Abbe numbers were about a quarter too high, and absorption near the edge was often only half the measured."}, "notes": ["The onsets share the error of HSE06's gap. In our tests on 35 oxides of early transition metals to which it gave over 4 eV, HSE06's gap was always wider than the measured one, mostly an edge of absorption, by 1.0 eV on average.", "Coordinates of k are in the reciprocal axes of the conventional cell.", "The remaining notes are on the crystal's structure and ground state.", "In a wide-gap oxide of Ti, V, Nb, Ta, Mo or W, the gap in r²SCAN is typically 0 to 15% below the measured edge of absorption, by our tests."], "caution": "The crystal's structure or ground state is in some doubt; see the notes after the results.", "structure": {"cell": {"a": 5.2, "b": 4.831, "c": 5.808}, "sites": [["In", "2a", 0, 0, 0], ["Nb", "2b", 0.5, 0, 0.3729], ["O", "4c", 0.1947, 0.2097, 0.2873], ["O", "4c", 0.3434, 0.7424, 0.5695]], "relaxed_in": "r²SCAN", "starting_structure": "a guess, made by putting other elements into a known structure and scaling its cell"}, "values": {"refractive_index_at_long_wavelengths": 2.14, "electronic_permittivity": 4.56, "refractive_index_at_589_nm": 2.19, "refractive_index_at_589_nm_by_polarisation": {"along a": 2.24, "along b": 2.23, "along c": 2.1}, "birefringence_at_long_wavelengths": 0.131, "birefringence_at_589_nm": 0.144, "abbe_number": 29, "onset_of_direct_absorption_at_1_per_μm_eV": 4.99, "onset_above_band_gap_eV": 0.09, "onset_of_direct_absorption_at_10_per_μm_eV": 5.2, "direct_absorption_at_589_nm_per_μm": 0, "efficiency_of_an_ideal_solar_cell_0.5_μm_thick_by_direct_absorption_percent": 0.0}, "ground_state": {"method": "r²SCAN", "program": "dft", "energy_above_hull_meV_per_atom": 24, "magnetic_order": "none"}, "notes_on_the_results": {"notes": ["Every transition is moved up by 1.08 eV, which makes the least direct gap 4.94 eV, as in HSE06. The band gap in HSE06 is 4.89 eV, and without phonons nothing is absorbed between the two.", "The transition across r²SCAN's least direct gap, at a point near k = (0.2, 0.21, 0), is weak: its Kane energy 2|p|²/m is 0.11 eV, as a mean over polarisations (0.09 along a, 0.18 along b and 0.07 along c). The first transition at that point whose mean Kane energy is 1 eV or more lies 1.35 eV higher.", "The polarisations' onsets lie close together: their spread, from where one reaches 1 per μm to where all do, is 0.05 eV.", "Up to 12 eV, the mean ε₂, smoothed, has a peak of 7.2 at 6.7 eV.", "The remaining notes are on the crystal's structure and ground state.", "The crystal lies 24 meV per atom above another structure of this formula, a measured one (COD 1524100) in space group P2/c."]}, "run_times": {"this_property": ["HSE06 single point with band energies (12 atoms, 36 k-points, bands at 12 k-points): 21 s on 16 vCPUs (AMD EPYC).", "r²SCAN single point with independent-particle optics, 2 runs (12 atoms, 120 k-points): 19 s (1 k-point for the optics, 31 empty bands) and 2.2 min (44 empty bands) on 4 vCPUs (AMD EPYC).", "Together these used 16 vCPU-minutes."]}}